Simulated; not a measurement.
{"material": "amorphous Ta₀.₆Al₀.₄O₂.₁ on Si", "family": "amorphous insulators on silicon, germanium and other cubic channels", "design": {"channel": "Si", "host": "Ta", "guest": "Al", "share": 0.4, "nitrogen": 0}, "what": "one cell of amorphous Ta₀.₆Al₀.₄O₂.₁", "formula": "Al14Ta20O71", "method": "Quenched from the melt with the learned potential PET-MAD, which also gave the vibrations, and relaxed with its cell in r²SCAN (our DFT code). The gap with vibrations is from one snapshot, so its difference from the gap at rest is noisy. A gap is at Γ. It passes over one filled level for every 20 anions, and up to as many empty ones that are spread over fewer than ten atoms. The optical permittivity is from r²SCAN in VASP.", "check_against_measurements": {"summary": "This method failed its check, against internal photoemission from one group on 12 channels and photoemission from seven groups on silicon. Between channels, a change in the insulator's conduction edge over the channel's valence edge was 0.68 eV off (root mean square), where 0.5 was allowed and predicting no change gives 0.70. A change of insulator was 0.69 eV off for electrons, against 0.64, and 0.87 for holes, against 0.92. Without silica, both were about twice as far off as predicting no change. Against internal photoemission, the conduction edges of insulators other than silica lay 0.5 eV too low on silicon, on average, and 0.5 eV too high on germanium. Barriers for holes were 0.7 eV too high on average, and Al₂O₃'s and HfO₂'s on silicon 0.9 to 2.3 eV too high. Nine of the alloy channels weren't compared, SiGe among them. The channel's gap, which the barrier for electrons subtracts, is unchecked, as are the density, the permittivity and the bonds.", "properties": {}}, "caveats": ["By our own rule, a cell is partly crystallised if its cations' strongest Bragg peak is over half a perfect crystal's. Glassy ones have 0.15 to 0.4 of it, and some lie between.", "The hybrid's gaps of these glasses can miss those of real films by about 2 eV either way. Silica's is 9.9 eV against a measured 8.9 (Afanas'ev and Stesmans, 2000)."], "quench_ps": 13.8, "partly_crystallised": false, "density_g_cm3": 5.798, "optical_permittivity_zz": 3.422, "gap_ev": {"r2scan": 4.271, "hse06": 5.372, "dielectric_dependent_pbe0": 6.547, "dielectric_dependent_pbe0_with_vibrations": 6.363}, "cations": {"Al": {"anions_around": 4.5, "median_bond_angstrom": 1.815}, "Ta": {"anions_around": 5.55, "median_bond_angstrom": 1.964}}, "largest_force_left_ev_angstrom": 0.02, "structure_from_learned_potential": {"lattice_angstrom": [[11.387, 0.0, 0.0], [0.0, 11.387, 0.0], [0.0, 0.0, 11.387]], "sites_fractional": [["O", 0.9355, 0.2723, 0.7239], ["O", 0.8835, 0.9476, 0.3757], ["O", 0.4539, 0.5945, 0.1317], ["O", 0.2002, 0.5174, 0.7724], ["O", 0.884, 0.732, 0.8909], ["O", 0.1449, 0.8428, 0.9096], ["Al", 0.4871, 0.7491, 0.4295], ["Ta", 0.7542, 0.4314, 0.1307], ["Ta", 0.3035, 0.8391, 0.8171], ["Al", 0.2076, 0.219, 0.0568], ["Al", 0.3965, 0.5793, 0.2759], ["Al", 0.758, 0.4442, 0.4488], ["Ta", 0.8189, 0.9571, 0.5297], ["O", 0.7684, 0.3685, 0.9751], ["O", 0.852, 0.0964, 0.2061], ["O", 0.7555, 0.5872, 0.0547], ["Ta", 0.0808, 0.4794, 0.4357], ["O", 0.5383, 0.0555, 0.0566], ["O", 0.8876, 0.3398, 0.1698], ["Ta", 0.964, 0.2105, 0.2361], ["O", 0.9214, 0.4218, 0.4552], ["O", 0.3554, 0.6952, 0.8926], ["O", 0.3116, 0.9884, 0.28], ["Al", 0.3496, 0.1284, 0.2965], ["O", 0.093, 0.3333, 0.545], ["O", 0.731, 0.8444, 0.0389], ["O", 0.5898, 0.357, 0.7416], ["O", 0.0139, 0.6001, 0.314], ["O", 0.6245, 0.3479, 0.1759], ["O", 0.4242, 0.9132, 0.9405], ["Ta", 0.7252, 0.6924, 0.9304], ["Ta", 0.5624, 0.8918, 0.062], ["O", 0.2004, 0.3742, 0.0952], ["Ta", 0.8941, 0.3661, 0.8665], ["O", 0.5995, 0.5409, 0.8966], ["O", 0.6555, 0.9493, 0.2254], ["O", 0.3661, 0.4569, 0.9346], ["O", 0.8111, 0.4664, 0.7694], ["Al", 0.661, 0.4985, 0.7573], ["O", 0.4143, 0.3429, 0.5505], ["O", 0.4166, 0.4101, 0.2859], ["O", 0.4617, 0.833, 0.1712], ["O", 0.5225, 0.1018, 0.6183], ["Ta", 0.8976, 0.1017, 0.8029], ["O", 0.5089, 0.5952, 0.3907], ["O", 0.3736, 0.581, 0.5908], ["O", 0.245, 0.4335, 0.4336], ["Al", 0.577, 0.0153, 0.3439], ["O", 0.7078, 0.6702, 0.7577], ["O", 0.6784, 0.0157, 0.4609], ["Al", 0.3263, 0.8454, 0.2477], ["O", 0.7882, 0.6011, 0.4792], ["O", 0.0866, 0.1655, 0.1407], ["Ta", 0.9304, 0.2652, 0.5493], ["O", 0.273, 0.1078, 0.9703], ["O", 0.5644, 0.7439, 0.9619], ["O", 0.0161, 0.453, 0.926], ["O", 0.8235, 0.7614, 0.2652], ["O", 0.3184, 0.2194, 0.175], ["O", 0.9936, 0.7011, 0.0822], ["Al", 0.2323, 0.6103, 0.6509], ["O", 0.2362, 0.7573, 0.6953], ["O", 0.1846, 0.5909, 0.0257], ["O", 0.6219, 0.5335, 0.6095], ["O", 0.9164, 0.2004, 0.9292], ["O", 0.4668, 0.1664, 0.8513], ["Ta", 0.489, 0.4834, 0.5235], ["Ta", 0.1932, 0.4577, 0.9235], ["Ta", 0.4556, 0.591, 0.9697], ["Ta", 0.9908, 0.8336, 0.968], ["O", 0.1788, 0.284, 0.8996], ["O", 0.2577, 0.2194, 0.6608], ["Al", 0.5417, 0.3147, 0.3018], ["Ta", 0.2503, 0.3595, 0.2605], ["O", 0.7791, 0.5054, 0.2855], ["Al", 0.8552, 0.6319, 0.3379], ["O", 0.91, 0.9563, 0.8745], ["Al", 0.2612, 0.2996, 0.527], ["O", 0.6976, 0.9397, 0.6696], ["O", 0.0671, 0.0916, 0.7715], ["O", 0.5073, 0.1561, 0.3198], ["Al", 0.7261, 0.6892, 0.5972], ["O", 0.2408, 0.5424, 0.2478], ["O", 0.5984, 0.7647, 0.5389], ["Ta", 0.5804, 0.1976, 0.7418], ["O", 0.9544, 0.9187, 0.1073], ["O", 0.3584, 0.7285, 0.3441], ["O", 0.0851, 0.3558, 0.2982], ["O", 0.2711, 0.2237, 0.3885], ["O", 0.285, 0.9997, 0.7713], ["O", 0.4495, 0.8651, 0.7052], ["Ta", 0.2147, 0.1465, 0.7962], ["O", 0.8391, 0.8022, 0.5711], ["O", 0.9562, 0.1846, 0.4035], ["O", 0.4876, 0.9123, 0.4292], ["Ta", 0.1211, 0.6471, 0.1684], ["Ta", 0.5515, 0.9326, 0.6012], ["Al", 0.42, 0.0669, 0.9592], ["O", 0.1969, 0.7852, 0.1862], ["O", 0.7754, 0.312, 0.5468], ["O", 0.6113, 0.3899, 0.4177], ["O", 0.1165, 0.5888, 0.5496], ["O", 0.8956, 0.0836, 0.6128], ["O", 0.7271, 0.1432, 0.7909], ["Ta", 0.8274, 0.9194, 0.217]]}, "structure_after_r2scan": {"lattice_angstrom": [[11.464, -0.299, 0.189], [-0.299, 11.447, 0.123], [0.189, 0.123, 11.215]], "sites_fractional": [["O", 0.9336, 0.2714, 0.7168], ["O", 0.8755, 0.9507, 0.3672], ["O", 0.4398, 0.5962, 0.1302], ["O", 0.2163, 0.514, 0.7586], ["O", 0.8843, 0.7344, 0.8946], ["O", 0.1461, 0.8482, 0.9126], ["Al", 0.4634, 0.7356, 0.4591], ["Ta", 0.7579, 0.4292, 0.1301], ["Ta", 0.3029, 0.8391, 0.8196], ["Al", 0.2143, 0.2176, 0.0544], ["Al", 0.3889, 0.5823, 0.2807], ["Al", 0.763, 0.4404, 0.4481], ["Ta", 0.817, 0.9588, 0.5267], ["O", 0.7698, 0.3694, 0.9737], ["O", 0.8459, 0.095, 0.1927], ["O", 0.7537, 0.5874, 0.0598], ["Ta", 0.0909, 0.4853, 0.4247], ["O", 0.5343, 0.0555, 0.0638], ["O", 0.8923, 0.3431, 0.1641], ["Ta", 0.9587, 0.2089, 0.2248], ["O", 0.9287, 0.4282, 0.462], ["O", 0.3544, 0.6961, 0.8921], ["O", 0.3094, 0.9821, 0.2948], ["Al", 0.345, 0.1243, 0.3058], ["O", 0.0928, 0.3358, 0.5395], ["O", 0.7297, 0.8466, 0.0471], ["O", 0.6019, 0.355, 0.7406], ["O", 0.0131, 0.6025, 0.3101], ["O", 0.6282, 0.342, 0.1833], ["O", 0.4238, 0.9132, 0.9438], ["Ta", 0.7246, 0.6937, 0.9333], ["Ta", 0.5599, 0.8943, 0.0654], ["O", 0.2174, 0.3714, 0.0907], ["Ta", 0.8948, 0.365, 0.8579], ["O", 0.6016, 0.5423, 0.903], ["O", 0.648, 0.9477, 0.2287], ["O", 0.3712, 0.4597, 0.9232], ["O", 0.8155, 0.4664, 0.762], ["Al", 0.6666, 0.499, 0.7632], ["O", 0.3988, 0.3682, 0.5727], ["O", 0.418, 0.4108, 0.2843], ["O", 0.4559, 0.83, 0.1747], ["O", 0.5278, 0.0993, 0.6201], ["Ta", 0.8956, 0.0995, 0.8028], ["O", 0.5089, 0.5998, 0.3833], ["O", 0.3869, 0.6217, 0.5713], ["O", 0.2521, 0.4347, 0.4306], ["Al", 0.5699, 0.0127, 0.3484], ["O", 0.7166, 0.6695, 0.7596], ["O", 0.6759, 0.0141, 0.4599], ["Al", 0.324, 0.8412, 0.2591], ["O", 0.7853, 0.5973, 0.4812], ["O", 0.0845, 0.1663, 0.1335], ["Ta", 0.93, 0.2658, 0.541], ["O", 0.2751, 0.1047, 0.9724], ["O", 0.566, 0.7481, 0.9601], ["O", 0.0238, 0.4455, 0.9117], ["O", 0.8193, 0.7583, 0.2647], ["O", 0.3149, 0.2117, 0.1796], ["O", 0.997, 0.7016, 0.0816], ["Al", 0.2418, 0.6194, 0.6412], ["O", 0.2325, 0.7588, 0.6982], ["O", 0.1813, 0.5819, 0.0193], ["O", 0.6126, 0.5435, 0.6215], ["O", 0.9107, 0.2016, 0.9272], ["O", 0.4738, 0.1653, 0.8552], ["Ta", 0.4935, 0.4927, 0.5231], ["Ta", 0.2005, 0.4534, 0.9137], ["Ta", 0.4542, 0.5966, 0.9675], ["Ta", 0.9912, 0.8367, 0.9704], ["O", 0.1868, 0.2801, 0.8971], ["O", 0.2533, 0.2133, 0.6559], ["Al", 0.5363, 0.3158, 0.3088], ["Ta", 0.2529, 0.3535, 0.2597], ["O", 0.7866, 0.4975, 0.2889], ["Al", 0.8564, 0.6317, 0.3369], ["O", 0.9047, 0.9564, 0.879], ["Al", 0.2546, 0.306, 0.5299], ["O", 0.6994, 0.9389, 0.67], ["O", 0.0654, 0.0909, 0.7763], ["O", 0.5022, 0.155, 0.3288], ["Al", 0.7224, 0.6909, 0.5949], ["O", 0.2309, 0.5407, 0.2528], ["O", 0.597, 0.7655, 0.5426], ["Ta", 0.5885, 0.1961, 0.741], ["O", 0.9562, 0.919, 0.1098], ["O", 0.3476, 0.722, 0.3544], ["O", 0.0885, 0.3535, 0.2955], ["O", 0.2724, 0.2245, 0.395], ["O", 0.2883, 0.9997, 0.7694], ["O", 0.4479, 0.8613, 0.7109], ["Ta", 0.2161, 0.1396, 0.7968], ["O", 0.8374, 0.8049, 0.5648], ["O", 0.9507, 0.184, 0.3953], ["O", 0.4791, 0.9059, 0.4408], ["Ta", 0.1229, 0.6455, 0.1616], ["Ta", 0.5538, 0.9311, 0.6025], ["Al", 0.4199, 0.0646, 0.9645], ["O", 0.206, 0.7818, 0.1787], ["O", 0.7732, 0.3027, 0.5329], ["O", 0.6043, 0.3949, 0.4269], ["O", 0.1302, 0.5923, 0.5386], ["O", 0.8984, 0.0834, 0.6104], ["O", 0.7281, 0.1393, 0.7913], ["Ta", 0.8181, 0.9153, 0.2114]]}, "run_times": ["r²SCAN and HSE06 on the channel's crystal in our DFT code (8 atoms): 26 s on 16 vCPUs (Intel Xeon).", "melt, quench and vibrations of the glass with PET-MAD, 6 runs (105 atoms): 1,544 to 1,998 s each on 4 vCPUs (AMD EPYC, Intel Xeon).", "r²SCAN relaxation of the glass in our DFT code, 6 runs (105 atoms): 143 to 488 s each on 16 vCPUs (AMD EPYC).", "levels of the glass in our DFT code, once with HSE06 and twice with dielectric-dependent PBE0, 6 runs (105 atoms): 181 to 343 s each on 16 vCPUs (AMD EPYC).", "melt and quench of the insulator on the channel with PET-MAD, 10 runs (222 atoms): 1,376 to 5,538 s each on 16 vCPUs (AMD EPYC).", "r²SCAN relaxation of the stack in our DFT code, 10 runs (222 atoms): 93 to 482 s each on 16 vCPUs (AMD EPYC, Intel Xeon)."]}